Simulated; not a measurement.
{"formula": "CaCrMnP2", "space_group": "I-4m2", "property": "band gap", "method": {"name": "HSE06, without phonons or spin–orbit coupling", "program": "dft", "known_error": "In our tests HSE06 closed several narrow gaps, of up to 0.3 eV, and an optical one of 0.75 eV. A zero can also be false where the real crystal has a lower symmetry."}, "notes": ["The run keeps the crystal's symmetry, so it could miss a gap that needs orbitals or charges to order.", "The remaining notes are on the crystal's structure and ground state.", "r²SCAN puts the magnetic metals Cr, Fe and Co too low in energy beside many of their compounds, so one that has been made can seem unstable, most of all where that element is among its competing phases.", "r²SCAN can give a metal moments that are too large, or that the real one lacks, and can choose the wrong order."], "values": {"band_gap_eV": 0.0}, "structure": {"cell": {"a": 3.941, "c": 11.346}, "sites": [["Ca", "2a", 0, 0, 0], ["Cr", "2c", 0, 0.5, 0.25], ["Mn", "2d", 0, 0.5, 0.75], ["P", "4e", 0, 0, 0.3686]], "relaxed_in": "r²SCAN", "starting_structure": "a calculated one from the Alexandria database"}, "ground_state": {"method": "r²SCAN", "program": "dft", "energy_above_hull_meV_per_atom": 29, "band_gap_eV": 0.0, "magnetic_order": "antiferromagnetic"}, "run_times": {"this_property": ["HSE06 single point with band energies (10 atoms, 147 k-points, bands at 5 k-points, spin-polarised): 44 s on 16 vCPUs (AMD EPYC).", "HSE06 single point (10 atoms, 147 k-points, spin-polarised): 27 s on 16 vCPUs (AMD EPYC).", "Together these used 19 vCPU-minutes."]}}